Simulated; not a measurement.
{"formula": "Ni2RhIr2", "space_group": "C2/m", "property": "Mössbauer parameters", "of": {"nucleus": "193Ir"}, "method": {"name": "r²SCAN", "program": "dft", "known_error": "These runs use the DFT code's usual PAW data, as the ground state did."}, "notes": ["The hyperfine field rests on the calculated magnetic order, leaves out its orbital and dipolar parts, which can be as large, and isn't given as a value. It has hardly been tested at this nucleus, and may be several times off.", "Spin–orbit coupling is left out, which can move the gradients at and beside Ir. In our tests it moved some heavy elements' by next to nothing, and Bi's in Bi₂Se₃ by over half.", "The gradients are those of the magnetic state, whose order, uneven filling of the orbitals or slight distortion can give a site a gradient or an asymmetry that the structure's symmetry forbids.", "Where the asymmetry is near 1, the signs and Vzz's axis say little."], "caution": "The crystal's structure or ground state is in some doubt; see the notes after the results.", "structure": {"cell": {"a": 8.212, "b": 3.696, "c": 5.824, "beta": 134.04}, "sites": [["Ni", "4i", 0.3996, 0, 0.2017], ["Rh", "2a", 0, 0, 0], ["Ir", "4i", 0.1968, 0, 0.6004]], "relaxed_in": "r²SCAN", "starting_structure": "a calculated one from the Alexandria database"}, "values": {"sites": {"Ir": {"isomer_shift_mm_per_s": 0.78, "quadrupole_splitting_mm_per_s": 0.51, "Vzz_1e21_V_per_m2": 2.93, "asymmetry": 0.91, "Vzz_axis": "along its bonds to Ir and Ni", "contact_hyperfine_field_T": null}}}, "ground_state": {"method": "r²SCAN", "program": "dft", "energy_above_hull_meV_per_atom": 32, "magnetic_order": "antiferromagnetic", "kind_of_order_is_decided_in_this_method": false}, "notes_on_the_results": {"notes": ["The parameters are for atoms at rest. Velocities are for the γ ray of 73 keV. The splitting has the sign of eQVzz, for the ground level's tabulated quadrupole moment Q of +751 mb (Stone, IAEA, INDC(NDS)-0833, 2021).", "At Ir the calculation gives a contact hyperfine field of size 4.2 T.", "By Löwdin's projections in the DFT code, Ir's d orbitals hold 7.90 electrons, and dxy + dx²−y² − (dxz + dyz)/2 − dz² is +0.10, with z along the axis of Vzz. These counts move charge from anions to cations, so they compare only between sites with like neighbours, and to about 0.03 electron. A positive imbalance makes Vzz more positive, but uneven p orbitals, which aren't counted, often outweigh it.", "The isomer shift is against Ir metal, from the density at the nucleus by a straight line that is fitted to the measured shifts of 7 sites. So few sites make the known error itself unsure, and five of them are complex ions, which we calculated in salts of our own choice.", "The remaining notes are on the crystal's structure and ground state.", "The magnetic order is undecided, since the lowest states are too close to rank with confidence. DFT often gives a metal weak moments that the real one lacks, so this one's may not be real.", "We don't give the band gap with spin–orbit coupling, which is in doubt."]}, "run_times": {"this_property": ["r²SCAN single point with electric field gradients (10 atoms, 3,000 k-points, spin-polarised): 4.0 min on 16 vCPUs (Intel Xeon).", "r²SCAN single point with electric field gradients on a coarser k-mesh as a check (10 atoms, 1,536 k-points, spin-polarised): 2.5 min on 16 vCPUs (Intel Xeon).", "r²SCAN single point (10 atoms, 648 k-points, spin-polarised): 73 s on 16 vCPUs (AMD EPYC).", "Together these used 2.1 vCPU-hours."]}}